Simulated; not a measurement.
{"formula": "Pd2PtCu2Au2", "space_group": "C2/m", "property": "Mössbauer parameters", "of": {"nucleus": "197Au"}, "method": {"name": "r²SCAN", "program": "dft", "known_error": "Those of linear gold(I) were 11 to 38% too small, and those of square-planar gold(III) up to 1.9 mm/s off, most of all where the measured one is near zero."}, "notes": ["Spin–orbit coupling is left out, which can move the gradients at and beside Pt and Au. In our tests it moved some heavy elements' by next to nothing, and Bi's in Bi₂Se₃ by over half."], "values": {"sites": {"Au": {"isomer_shift_mm_per_s": null, "quadrupole_splitting_mm_per_s": -0.59, "Vzz_1e21_V_per_m2": -5.18, "asymmetry": 0.67, "Vzz_axis": "along its bonds to Pd and Pt"}}}, "structure": {"cell": {"a": 8.769, "b": 3.84, "c": 6.234, "beta": 98.17}, "sites": [["Pd", "4i", 0.2825, 0, 0.8594], ["Pt", "2a", 0, 0, 0], ["Cu", "4i", 0.4303, 0, 0.2753], ["Au", "4i", 0.139, 0, 0.4275]], "relaxed_in": "r²SCAN", "starting_structure": "a calculated one from the Alexandria database"}, "ground_state": {"method": "r²SCAN", "program": "dft", "energy_above_hull_meV_per_atom": 63, "magnetic_order": "none"}, "notes_on_the_results": {"notes": ["The parameters are for atoms at rest. Velocities are for the γ ray of 77.3 keV. The splitting has the sign of eQVzz, for the ground level's tabulated quadrupole moment Q of +547 mb (Stone, IAEA, INDC(NDS)-0833, 2021).", "At Au the isomer shift comes out as +0.85 mm/s.", "By Löwdin's projections in the DFT code, Au's d orbitals hold 9.74 electrons, and dxy + dx²−y² − (dxz + dyz)/2 − dz² is +0.02, with z along the axis of Vzz. These counts move charge from anions to cations, so they compare only between sites with like neighbours, and to about 0.03 electron. A positive imbalance makes Vzz more positive, but uneven p orbitals, which aren't counted, often outweigh it.", "The isomer shift is against a source in Pt, from the density at the nucleus by a straight line that is fitted to the measured shifts of 12 sites. It misses those by nearly a fifth of their range, so the shift isn't given as a value."]}, "run_times": {"this_property": ["r²SCAN single point with electric field gradients (7 atoms, 4,032 k-points): 63 s on 16 vCPUs (Intel Xeon).", "r²SCAN single point with electric field gradients on a coarser k-mesh as a check (7 atoms, 1,920 k-points): 2.1 min on 4 vCPUs (Intel Xeon).", "r²SCAN single point (7 atoms, 864 k-points): 20 s on 16 vCPUs (AMD EPYC).", "Together these used 30 vCPU-minutes."]}}